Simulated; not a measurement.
{"formula": "Al2(PO4)(OH)3", "space_group": "C2/m", "property": "large polarons", "method": {"name": "r²SCAN, by Fröhlich's model and Feynman's solution of it, from the band masses, the Born charges and the vibrations at Γ", "program": "dft", "known_error": "In our tests on six simple semiconductors and halides, the electrons' coupling lay within 20% of the value that follows from measurements in five (listed by Devreese, arXiv:cond-mat/0004497) and was half of it in CuCl (whose measured phonon we took from memory), and holes, edges of d or f bands and compounds of Pb, Bi or Po weren't tested."}, "notes": ["Masses are in electron masses, at the polar phonons' energy from each band edge, and α is the Fröhlich coupling. The model leaves out short-range forces, which can trap a carrier whatever its α.", "The remaining notes are on the crystal's structure and ground state.", "The gap in r²SCAN is typically 20 to 30% too narrow, by our tests."], "caution": "Some of these results are doubtful; see the notes after them.", "values": {"electron_frohlich_coupling": 1.95, "electron_polaron_binding_meV": 189, "electron_polaron_mass_m_e": 0.71, "hole_frohlich_coupling": 5.73, "hole_polaron_binding_meV": null, "hole_polaron_mass_m_e": null, "mean_longitudinal_polar_phonon_meV": 94}, "structure": {"cell": {"a": 13.173, "b": 8.016, "c": 5.071, "beta": 112.35}, "sites": [["Al", "4g", 0, 0.1989, 0], ["Al", "4i", 0.1868, 0, 0.9735], ["H", "4i", 0.1309, 0, 0.3977], ["H", "8j", 0.1037, 0.2497, 0.6786], ["P", "4i", 0.3508, 0, 0.6226], ["O", "4i", 0.0864, 0, 0.1949], ["O", "4i", 0.2549, 0, 0.7244], ["O", "4i", 0.3028, 0, 0.2943], ["O", "8j", 0.0801, 0.3423, 0.2855], ["O", "8j", 0.105, 0.1813, 0.8367]], "relaxed_in": "r²SCAN", "starting_structure": "a calculated one from the Materials Project"}, "ground_state": {"method": "r²SCAN", "program": "dft", "energy_above_hull_meV_per_atom": 0, "magnetic_order": "none"}, "notes_on_the_results": {"notes": ["ε∞ is 2.47 and ε₀ is 5.58, and 1/ε∞ − 1/ε₀, as a mean over directions, is 0.225. The longitudinal polar modes that screen most lie between 52 and 152 meV.", "Electrons, at Γ: the conductivity mass is 0.49, and α uses ⟨√m⟩² = 0.49. Summed over the polar modes, α is 1.95, and with a mean phonon of 94 meV the length √(ħ/2mω) is 9.1 Å. The polaron is bound by 189 meV, and its mass is 0.71.", "Holes, at Γ: the conductivity mass is 2.6, and α uses ⟨√m⟩² = 4.4. Summed over the polar modes, α is 5.73, and with a mean phonon of 95 meV the length √(ħ/2mω) is 3.0 Å. The polaron is bound by 605 meV, and its mass is 300. With the band's anisotropy, the coupling is taken to add to the polaron's mass as α = 10.06 would in a round band. By direction and band, the masses run from about 1.6 to 130 or more, so one mass stands for them only roughly. The polaron's binding and mass count as no value, since so strongly coupled a carrier may well trap itself and hop, which a large polaron's model doesn't describe.", "The lowest vibration at Γ, at 22 cm⁻¹, is too near zero to tell whether the crystal would distort."]}, "run_times": {"this_property": ["r²SCAN DFPT Γ-point phonons, permittivity and Born charges with their ground state (26 atoms, 36 k-points, further k-points of its own for the field's response): 26 s on 16 vCPUs (AMD EPYC).", "r²SCAN single point with band energies (26 atoms, 36 k-points, bands at 105 k-points): 7 s on 16 vCPUs (AMD EPYC).", "Together these used 8.8 vCPU-minutes."]}}